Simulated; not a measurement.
{"material": "monolayer WSSe (S side down) on Co(10-10)", "family": "contacts to monolayer semiconductors", "design": {"channel": "S-down-WSSe", "contact": "Co", "face": "(10-10)"}, "system": "monolayer WSSe (S side down) on Co(10-10)", "channel": "WSSe (S side down)", "contact": "Co", "contact_structure": "hcp", "contact_face": "(10-10)", "method": "One unstrained sheet on a slab of the contact, relaxed in r²SCAN+rVV10 by our DFT code, with 0.1 eV of Gaussian smearing, from a structure that the learned potential PET-MAD had chosen and relaxed. The free sheet's HSE06 band edges, with spin–orbit shifts from r²SCAN in VASP, are placed by the electrostatic potential at the sheet's innermost atoms. The values are the cells' weighted mean.", "check_against_measurements": {"summary": "Against published spectra of 18 monolayers on clean conductors (such as those of Bruix et al.), hole barriers were 0.20 eV off (root mean square, and 0.64 at worst), and the change from one channel to another 0.13 eV off, while three monolayer transistors' electron barriers (Xing et al. and Liu et al.) were 0.16 to 0.63 eV under the calculated ones. The change from one contact to another is much less sure: in those spectra it was 0.23 eV off, no better than predicting no change (0.20), and in devices, mostly of thicker flakes that were calculated as one sheet, it was 0.34 eV off against 0.42, a gain that rests on one laboratory's series, with only 5 of 14 large calculated changes measured at half their size or more. One more measured contact gave no result, as its relaxation didn't settle. A later comparison, with one spectrum each of MoSSe, WSSe, PtTe₂, phosphorene, arsenene and PbI₂ (such as that of Sakano et al.), was worse: their hole barriers were 0.38 eV off (0.73 for phosphorene), and a change of channel 0.41 eV, against 0.73 for predicting none. Beyond those, only the dichalcogenides of Mo and W, PtSe₂, InSe and GaSe were compared. The other properties, the metallic compounds and most of the other contacts weren't.", "properties": {"electron barrier": {"bar": "missed, with an error of 0.23 eV in a change of contact in spectra, against 0.20 for predicting no change, though it met the bar in devices and, over all the spectra, for a change of channel", "least_change_taken_as_resolved": "0.45 eV"}, "hole barrier": {"bar": "missed, with an error of 0.23 eV in a change of contact in spectra, against 0.20 for predicting no change, though it met the bar in devices and, over all the spectra, for a change of channel", "least_change_taken_as_resolved": "0.45 eV"}}, "failed": {"a barrier's change between two contacts, against spectra": "an error in a change of 0.23 eV, against a bar of 0.40 and 0.20 for predicting no change, though it beat that against devices"}}, "limits": "This is an ideal, clean and static contact to an undoped sheet, unlike a metal that is evaporated straight onto one. The free sheet's edges are moved rigidly, which leaves out the contact's screening of the gap and the mixing of their states. Barriers read from transistors can be far lower. Only pure Fe, Co and Ni have spin, and no charge density wave is looked for, though a contact's free top layer can relax into one. The sheet can shift one thin slab's work function by up to about 0.3 eV.", "notes": ["its edges are moved with the potential at its middle, so once carriers enter a band that lies on one side, the barriers can be off by about 0.3 eV"], "caution": "Some of these results are doubtful; see the notes after them.", "definitions": "The electron barrier is the sheet's conduction edge less the Fermi level, and the hole barrier the Fermi level less its valence edge. The spacing is between the two facing planes of atoms. The work of separation parts the two without letting either relax.", "free_sheet": {"structure": "Janus 2H", "lattice_A": [3.233, 3.233], "ionisation_energy_eV": 5.964, "electron_affinity_eV": 4.034}, "values": {"electron_barrier_eV": 0.546, "hole_barrier_eV": 1.384, "work_function_of_slab_underside_eV": 4.828, "vacuum_level_change_on_adding_sheet_eV": -0.953, "rigid_work_of_separation_J_per_m2": 1.098, "spacing_between_outer_planes_A": 2.078}, "cells": [{"contact_thickness": "8 planes", "contact_strains": [0.0224, -0.0025], "area_A2": 90.52, "weight": 0.5, "values": {"electron_barrier_eV": 0.544, "hole_barrier_eV": 1.386, "work_function_of_slab_underside_eV": 4.859, "vacuum_level_change_on_adding_sheet_eV": -0.988, "rigid_work_of_separation_J_per_m2": 1.09, "spacing_between_outer_planes_A": 2.079}, "largest_force_eV_per_A": 0.029, "structure_from_learned_potential": {"cell_A": [[-6.466, 0.0, 0.0], [-1.616, -13.999, 0.0], [0.0, 0.0, 25.814]], "symbols": ["W", "S", "Se", "W", "S", "Se", "W", "S", "Se", "W", "S", "Se", "W", "S", "Se", "W", "S", "Se", "W", "S", "Se", "W", "S", "Se", "W", "S", "Se", "W", "S", "Se", "Co", "Co", "Co", "Co", "Co", "Co", "Co", "Co", "Co", "Co", "Co", "Co", "Co", "Co", "Co", "Co", "Co", "Co", "Co", "Co", "Co", "Co", "Co", "Co", "Co", "Co", "Co", "Co", "Co", "Co", "Co", "Co", "Co", "Co", "Co", "Co", "Co", "Co", "Co", "Co", "Co", "Co", "Co", "Co", "Co", "Co", "Co", "Co", "Co", "Co", "Co", "Co", "Co", "Co", "Co", "Co", "Co", "Co", "Co", "Co", "Co", "Co", "Co", "Co", "Co", "Co", "Co", "Co", "Co", "Co", "Co", "Co"], "positions_A": [[-11.228, -20.979, 16.896], [-11.212, -19.058, 15.42], [-11.241, -19.192, 18.704], [-7.989, -20.97, 16.923], [-7.991, -19.032, 15.516], [-7.988, -19.151, 18.699], [-9.644, -18.175, 17.073], [-9.688, -16.329, 15.545], [-9.65, -16.33, 18.814], [-11.235, -15.338, 17.1], [-11.28, -13.533, 15.418], [-11.229, -13.441, 18.758], [-6.36, -18.157, 17.038], [-6.395, -16.245, 15.59], [-6.39, -16.311, 18.785], [-8.047, -15.399, 17.109], [-8.01, -13.564, 15.572], [-8.041, -13.461, 18.72], [-9.664, -12.55, 16.975], [-9.655, -10.68, 15.31], [-9.598, -10.652, 18.624], [-6.37, -12.591, 17.026], [-6.342, -10.758, 15.463], [-6.393, -10.648, 18.623], [-8.014, -9.752, 16.872], [-7.947, -7.853, 15.26], [-7.992, -7.916, 18.584], [-4.742, -9.75, 16.925], [-4.788, -7.91, 15.257], [-4.754, -7.901, 18.609], [-1.072, -9.365, 13.666], [-3.62, -12.478, 13.8], [-0.48, -4.638, 13.521], [-3.067, -7.748, 13.654], [-5.639, -10.942, 13.498], [0.047, 0.032, 13.522], [-2.407, -2.993, 13.602], [-5.072, -6.21, 13.552], [-4.535, -1.632, 13.564], [-1.387, -11.665, 12.975], [-2.242, -0.745, 12.992], [-0.843, -6.995, 13.03], [-3.33, -10.156, 13.131], [-5.801, -13.278, 13.039], [-0.253, -2.309, 12.985], [-2.801, -5.356, 13.192], [-5.286, -8.564, 13.083], [-4.727, -3.893, 12.964], [-6.556, -10.111, 11.592], [-2.604, -13.222, 11.592], [-6.017, -5.444, 11.592], [-2.066, -8.555, 11.592], [-4.58, -11.666, 11.592], [-5.478, -0.778, 11.592], [-1.527, -3.889, 11.592], [-4.041, -7.0, 11.592], [-3.502, -2.333, 11.592], [-6.825, -12.444, 10.986], [-1.257, -1.556, 10.986], [-6.286, -7.777, 10.986], [-2.335, -10.888, 10.986], [-4.85, -13.999, 10.986], [-5.748, -3.111, 10.986], [-1.796, -6.222, 10.986], [-4.311, -9.333, 10.986], [-3.772, -4.666, 10.986], [-5.568, -10.888, 9.544], [-1.616, -13.999, 9.544], [-5.029, -6.222, 9.544], [-1.078, -9.333, 9.544], [-3.592, -12.444, 9.544], [-4.49, -1.556, 9.544], [-0.539, -4.666, 9.544], [-3.053, -7.777, 9.544], [-2.514, -3.111, 9.544], [-5.837, -13.222, 8.944], [-0.269, -2.333, 8.944], [-5.298, -8.555, 8.944], [-1.347, -11.666, 8.944], [-2.245, -0.778, 8.944], [-4.76, -3.889, 8.944], [-0.808, -7.0, 8.944], [-3.323, -10.111, 8.944], [-2.784, -5.444, 8.944], [-4.58, -11.666, 7.485], [-5.478, -0.778, 7.485], [-4.041, -7.0, 7.485], [-6.556, -10.111, 7.485], [-2.604, -13.222, 7.485], [-3.502, -2.333, 7.485], [-6.017, -5.444, 7.485], [-2.066, -8.555, 7.485], [-1.527, -3.889, 7.485], [-4.85, -13.999, 7.0], [-5.748, -3.111, 7.0], [-4.311, -9.333, 7.0], [-6.825, -12.444, 7.0], [-1.257, -1.556, 7.0], [-3.772, -4.666, 7.0], [-6.286, -7.777, 7.0], [-2.335, -10.888, 7.0], [-1.796, -6.222, 7.0]]}, "structure_after_dft": {"cell_A": [[-6.466, 0.0, 0.0], [-1.616, -13.999, 0.0], [0.0, 0.0, 25.814]], "symbols": ["W", "S", "Se", "W", "S", "Se", "W", "S", "Se", "W", "S", "Se", "W", "S", "Se", "W", "S", "Se", "W", "S", "Se", "W", "S", "Se", "W", "S", "Se", "W", "S", "Se", "Co", "Co", "Co", "Co", "Co", "Co", "Co", "Co", "Co", "Co", "Co", "Co", "Co", "Co", "Co", "Co", "Co", "Co", "Co", "Co", "Co", "Co", "Co", "Co", "Co", "Co", "Co", "Co", "Co", "Co", "Co", "Co", "Co", "Co", "Co", "Co", "Co", "Co", "Co", "Co", "Co", "Co", "Co", "Co", "Co", "Co", "Co", "Co", "Co", "Co", "Co", "Co", "Co", "Co", "Co", "Co", "Co", "Co", "Co", "Co", "Co", "Co", "Co", "Co", "Co", "Co", "Co", "Co", "Co", "Co", "Co", "Co"], "positions_A": [[-11.206, -20.977, 17.217], [-11.22, -19.088, 15.7], [-11.244, -19.172, 18.983], [-7.979, -20.998, 17.202], [-8.02, -19.07, 15.716], [-7.988, -19.166, 18.952], [-9.645, -18.197, 17.32], [-9.662, -16.345, 15.782], [-9.63, -16.356, 19.051], [-11.219, -15.381, 17.348], [-11.212, -13.534, 15.761], [-11.209, -13.507, 19.035], [-6.364, -18.19, 17.279], [-6.382, -16.278, 15.788], [-6.383, -16.351, 19.019], [-8.023, -15.422, 17.343], [-7.987, -13.579, 15.786], [-7.99, -13.526, 19.015], [-9.604, -12.592, 17.305], [-9.608, -10.761, 15.679], [-9.58, -10.699, 18.962], [-6.35, -12.62, 17.312], [-6.311, -10.793, 15.715], [-6.354, -10.699, 18.942], [-7.985, -9.819, 17.215], [-7.966, -7.96, 15.612], [-7.971, -7.936, 18.894], [-4.713, -9.795, 17.242], [-4.719, -7.929, 15.628], [-4.742, -7.914, 18.908], [-1.084, -9.282, 13.63], [-3.667, -12.462, 13.681], [-0.449, -4.678, 13.608], [-3.076, -7.797, 13.698], [-5.669, -10.902, 13.605], [0.014, 0.04, 13.631], [-2.418, -3.058, 13.656], [-5.027, -6.253, 13.574], [-4.503, -1.603, 13.654], [-1.371, -11.685, 12.949], [-2.226, -0.774, 12.964], [-0.851, -6.982, 12.956], [-3.341, -10.146, 13.032], [-5.844, -13.26, 12.972], [-0.241, -2.321, 12.972], [-2.786, -5.399, 13.086], [-5.303, -8.572, 12.988], [-4.725, -3.87, 12.943], [-6.556, -10.111, 11.566], [-2.604, -13.222, 11.566], [-6.017, -5.444, 11.566], [-2.066, -8.555, 11.566], [-4.58, -11.666, 11.566], [-5.478, -0.778, 11.566], [-1.527, -3.889, 11.566], [-4.041, -7.0, 11.566], [-3.502, -2.333, 11.566], [-6.825, -12.444, 10.899], [-1.257, -1.556, 10.899], [-6.286, -7.777, 10.899], [-2.335, -10.888, 10.899], [-4.85, -13.999, 10.899], [-5.748, -3.111, 10.899], [-1.796, -6.222, 10.899], [-4.311, -9.333, 10.899], [-3.772, -4.666, 10.899], [-5.568, -10.888, 9.428], [-1.616, -13.999, 9.428], [-5.029, -6.222, 9.428], [-1.078, -9.333, 9.428], [-3.592, -12.444, 9.428], [-4.49, -1.556, 9.428], [-0.539, -4.666, 9.428], [-3.053, -7.777, 9.428], [-2.514, -3.111, 9.428], [-5.837, -13.222, 8.772], [-0.269, -2.333, 8.772], [-5.298, -8.555, 8.772], [-1.347, -11.666, 8.772], [-2.245, -0.778, 8.772], [-4.76, -3.889, 8.772], [-0.808, -7.0, 8.772], [-3.323, -10.111, 8.772], [-2.784, -5.444, 8.772], [-4.58, -11.666, 7.319], [-5.478, -0.778, 7.319], [-4.041, -7.0, 7.319], [-6.556, -10.111, 7.319], [-2.604, -13.222, 7.319], [-3.502, -2.333, 7.319], [-6.017, -5.444, 7.319], [-2.066, -8.555, 7.319], [-1.527, -3.889, 7.319], [-4.85, -13.999, 6.748], [-5.748, -3.111, 6.748], [-4.311, -9.333, 6.748], [-6.825, -12.444, 6.748], [-1.257, -1.556, 6.748], [-3.772, -4.666, 6.748], [-6.286, -7.777, 6.748], [-2.335, -10.888, 6.748], [-1.796, -6.222, 6.748]]}}, {"contact_thickness": "10 planes", "contact_strains": [0.0224, -0.0025], "area_A2": 90.52, "weight": 0.5, "values": {"electron_barrier_eV": 0.548, "hole_barrier_eV": 1.382, "work_function_of_slab_underside_eV": 4.797, "vacuum_level_change_on_adding_sheet_eV": -0.919, "rigid_work_of_separation_J_per_m2": 1.105, "spacing_between_outer_planes_A": 2.077}, "largest_force_eV_per_A": 0.04, "structure_from_learned_potential": {"cell_A": [[-6.466, 0.0, 0.0], [-1.616, -13.999, 0.0], [0.0, 0.0, 27.883]], "symbols": ["W", "S", "Se", "W", "S", "Se", "W", "S", "Se", "W", "S", "Se", "W", "S", "Se", "W", "S", "Se", "W", "S", "Se", "W", "S", "Se", "W", "S", "Se", "W", "S", "Se", "Co", "Co", "Co", "Co", "Co", "Co", "Co", "Co", "Co", "Co", "Co", "Co", "Co", "Co", "Co", "Co", "Co", "Co", "Co", "Co", "Co", "Co", "Co", "Co", "Co", "Co", "Co", "Co", "Co", "Co", "Co", "Co", "Co", "Co", "Co", "Co", "Co", "Co", "Co", "Co", "Co", "Co", "Co", "Co", "Co", "Co", "Co", "Co", "Co", "Co", "Co", "Co", "Co", "Co", "Co", "Co", "Co", "Co", "Co", "Co", "Co", "Co", "Co", "Co", "Co", "Co", "Co", "Co", "Co", "Co", "Co", "Co", "Co", "Co", "Co", "Co", "Co", "Co", "Co", "Co", "Co", "Co", "Co", "Co", "Co", "Co", "Co", "Co", "Co", "Co"], "positions_A": [[-11.61, -16.635, 19.138], [-11.654, -14.787, 17.615], [-11.615, -14.794, 20.883], [-8.325, -16.616, 19.103], [-8.36, -14.7, 17.659], [-8.356, -14.774, 20.854], [-10.012, -13.858, 19.18], [-9.974, -12.021, 17.646], [-10.003, -11.923, 20.798], [-11.625, -11.009, 19.056], [-11.621, -9.142, 17.381], [-11.564, -9.108, 20.702], [-6.733, -13.798, 19.173], [-6.77, -11.988, 17.5], [-6.727, -11.903, 20.834], [-8.334, -11.05, 19.102], [-8.309, -9.219, 17.539], [-8.357, -9.106, 20.697], [-9.983, -8.214, 18.947], [-9.917, -6.318, 17.335], [-9.959, -6.372, 20.652], [-6.707, -8.21, 18.997], [-6.756, -6.376, 17.324], [-6.721, -6.359, 20.678], [-8.339, -5.431, 18.989], [-8.338, -3.494, 17.58], [-8.337, -3.612, 20.764], [-5.114, -5.44, 18.962], [-5.096, -3.518, 17.485], [-5.125, -3.652, 20.77], [-1.15, -9.39, 15.569], [-3.546, -12.411, 15.593], [-0.583, -4.655, 15.62], [-3.046, -7.807, 15.724], [-5.603, -10.926, 15.859], [-0.044, -0.076, 15.634], [-2.457, -3.083, 15.591], [-5.039, -6.195, 15.726], [-4.379, -1.435, 15.67], [-1.316, -11.72, 15.086], [-2.227, -0.754, 15.042], [-0.793, -7.011, 15.142], [-3.362, -10.109, 15.032], [-5.835, -13.19, 15.048], [-0.238, -2.338, 15.022], [-2.817, -5.439, 15.08], [-5.304, -8.603, 15.19], [-4.777, -3.803, 15.252], [-6.556, -10.111, 13.669], [-2.604, -13.222, 13.669], [-6.017, -5.444, 13.669], [-2.066, -8.555, 13.669], [-4.58, -11.666, 13.669], [-5.478, -0.778, 13.669], [-1.527, -3.889, 13.669], [-4.041, -7.0, 13.669], [-3.502, -2.333, 13.669], [-6.825, -12.444, 13.047], [-1.257, -1.556, 13.047], [-6.286, -7.777, 13.047], [-2.335, -10.888, 13.047], [-4.85, -13.999, 13.047], [-5.748, -3.111, 13.047], [-1.796, -6.222, 13.047], [-4.311, -9.333, 13.047], [-3.772, -4.666, 13.047], [-5.568, -10.888, 11.608], [-1.616, -13.999, 11.608], [-5.029, -6.222, 11.608], [-1.078, -9.333, 11.608], [-3.592, -12.444, 11.608], [-4.49, -1.556, 11.608], [-0.539, -4.666, 11.608], [-3.053, -7.777, 11.608], [-2.514, -3.111, 11.608], [-5.837, -13.222, 10.987], [-0.269, -2.333, 10.987], [-5.298, -8.555, 10.987], [-1.347, -11.666, 10.987], [-2.245, -0.778, 10.987], [-4.76, -3.889, 10.987], [-0.808, -7.0, 10.987], [-3.323, -10.111, 10.987], [-2.784, -5.444, 10.987], [-4.58, -11.666, 9.555], [-5.478, -0.778, 9.555], [-4.041, -7.0, 9.555], [-6.556, -10.111, 9.555], [-2.604, -13.222, 9.555], [-3.502, -2.333, 9.555], [-6.017, -5.444, 9.555], [-2.066, -8.555, 9.555], [-1.527, -3.889, 9.555], [-4.85, -13.999, 8.937], [-5.748, -3.111, 8.937], [-4.311, -9.333, 8.937], [-6.825, -12.444, 8.937], [-1.257, -1.556, 8.937], [-3.772, -4.666, 8.937], [-6.286, -7.777, 8.937], [-2.335, -10.888, 8.937], [-1.796, -6.222, 8.937], [-3.592, -12.444, 7.494], [-4.49, -1.556, 7.494], [-3.053, -7.777, 7.494], [-5.568, -10.888, 7.494], [-1.616, -13.999, 7.494], [-2.514, -3.111, 7.494], [-5.029, -6.222, 7.494], [-1.078, -9.333, 7.494], [-0.539, -4.666, 7.494], [-2.245, -0.778, 7.0], [-4.76, -3.889, 7.0], [-3.323, -10.111, 7.0], [-5.837, -13.222, 7.0], [-0.269, -2.333, 7.0], [-2.784, -5.444, 7.0], [-5.298, -8.555, 7.0], [-1.347, -11.666, 7.0], [-0.808, -7.0, 7.0]]}, "structure_after_dft": {"cell_A": [[-6.466, 0.0, 0.0], [-1.616, -13.999, 0.0], [0.0, 0.0, 27.883]], "symbols": ["W", "S", "Se", "W", "S", "Se", "W", "S", "Se", "W", "S", "Se", "W", "S", "Se", "W", "S", "Se", "W", "S", "Se", "W", "S", "Se", "W", "S", "Se", "W", "S", "Se", "Co", "Co", "Co", "Co", "Co", "Co", "Co", "Co", "Co", "Co", "Co", "Co", "Co", "Co", "Co", "Co", "Co", "Co", "Co", "Co", "Co", "Co", "Co", "Co", "Co", "Co", "Co", "Co", "Co", "Co", "Co", "Co", "Co", "Co", "Co", "Co", "Co", "Co", "Co", "Co", "Co", "Co", "Co", "Co", "Co", "Co", "Co", "Co", "Co", "Co", "Co", "Co", "Co", "Co", "Co", "Co", "Co", "Co", "Co", "Co", "Co", "Co", "Co", "Co", "Co", "Co", "Co", "Co", "Co", "Co", "Co", "Co", "Co", "Co", "Co", "Co", "Co", "Co", "Co", "Co", "Co", "Co", "Co", "Co", "Co", "Co", "Co", "Co", "Co", "Co"], "positions_A": [[-11.617, -16.645, 19.419], [-11.633, -14.792, 17.88], [-11.601, -14.803, 21.149], [-8.334, -16.637, 19.379], [-8.354, -14.725, 17.887], [-8.355, -14.797, 21.119], [-9.995, -13.868, 19.442], [-9.96, -12.024, 17.887], [-9.963, -11.973, 21.116], [-11.578, -11.038, 19.406], [-11.582, -9.208, 17.78], [-11.554, -9.146, 21.066], [-6.725, -13.828, 19.447], [-6.72, -11.98, 17.862], [-6.716, -11.954, 21.135], [-8.323, -11.066, 19.412], [-8.286, -9.236, 17.817], [-8.326, -9.145, 21.043], [-9.961, -8.265, 19.32], [-9.94, -6.408, 17.717], [-9.944, -6.382, 21.0], [-6.684, -8.24, 19.343], [-6.69, -6.371, 17.73], [-6.714, -6.36, 21.012], [-8.335, -5.447, 19.307], [-8.372, -3.521, 17.817], [-8.343, -3.612, 21.054], [-5.096, -5.422, 19.322], [-5.108, -3.537, 17.799], [-5.132, -3.617, 21.087], [-1.179, -9.348, 15.709], [-3.577, -12.402, 15.732], [-0.542, -4.702, 15.684], [-3.058, -7.723, 15.735], [-5.643, -10.908, 15.782], [-0.014, -0.05, 15.754], [-2.424, -3.12, 15.712], [-5.052, -6.246, 15.799], [-4.394, -1.503, 15.758], [-1.353, -11.706, 15.071], [-2.218, -0.764, 15.074], [-0.813, -7.02, 15.088], [-3.348, -10.127, 15.052], [-5.817, -13.218, 15.067], [-0.232, -2.318, 15.046], [-2.83, -5.424, 15.06], [-5.316, -8.59, 15.135], [-4.763, -3.845, 15.194], [-6.556, -10.111, 13.669], [-2.604, -13.222, 13.669], [-6.017, -5.444, 13.669], [-2.066, -8.555, 13.669], [-4.58, -11.666, 13.669], [-5.478, -0.778, 13.669], [-1.527, -3.889, 13.669], [-4.041, -7.0, 13.669], [-3.502, -2.333, 13.669], [-6.825, -12.444, 12.994], [-1.257, -1.556, 12.994], [-6.286, -7.777, 12.994], [-2.335, -10.888, 12.994], [-4.85, -13.999, 12.994], [-5.748, -3.111, 12.994], [-1.796, -6.222, 12.994], [-4.311, -9.333, 12.994], [-3.772, -4.666, 12.994], [-5.568, -10.888, 11.538], [-1.616, -13.999, 11.538], [-5.029, -6.222, 11.538], [-1.078, -9.333, 11.538], [-3.592, -12.444, 11.538], [-4.49, -1.556, 11.538], [-0.539, -4.666, 11.538], [-3.053, -7.777, 11.538], [-2.514, -3.111, 11.538], [-5.837, -13.222, 10.881], [-0.269, -2.333, 10.881], [-5.298, -8.555, 10.881], [-1.347, -11.666, 10.881], [-2.245, -0.778, 10.881], [-4.76, -3.889, 10.881], [-0.808, -7.0, 10.881], [-3.323, -10.111, 10.881], [-2.784, -5.444, 10.881], [-4.58, -11.666, 9.417], [-5.478, -0.778, 9.417], [-4.041, -7.0, 9.417], [-6.556, -10.111, 9.417], [-2.604, -13.222, 9.417], [-3.502, -2.333, 9.417], [-6.017, -5.444, 9.417], [-2.066, -8.555, 9.417], [-1.527, -3.889, 9.417], [-4.85, -13.999, 8.759], [-5.748, -3.111, 8.759], [-4.311, -9.333, 8.759], [-6.825, -12.444, 8.759], [-1.257, -1.556, 8.759], [-3.772, -4.666, 8.759], [-6.286, -7.777, 8.759], [-2.335, -10.888, 8.759], [-1.796, -6.222, 8.759], [-3.592, -12.444, 7.305], [-4.49, -1.556, 7.305], [-3.053, -7.777, 7.305], [-5.568, -10.888, 7.305], [-1.616, -13.999, 7.305], [-2.514, -3.111, 7.305], [-5.029, -6.222, 7.305], [-1.078, -9.333, 7.305], [-0.539, -4.666, 7.305], [-2.245, -0.778, 6.736], [-4.76, -3.889, 6.736], [-3.323, -10.111, 6.736], [-5.837, -13.222, 6.736], [-0.269, -2.333, 6.736], [-2.784, -5.444, 6.736], [-5.298, -8.555, 6.736], [-1.347, -11.666, 6.736], [-0.808, -7.0, 6.736]]}}], "notes_on_the_results": {"notes": ["the sheet is polar, so its ionisation energy and affinity are those of the side that faces the contact; on the free sheet's far side the vacuum level differs from that side's by −0.71 eV, in r²SCAN", "the sheet is chemically bound, by over 1 J/m², so mixed states may lie in its gap, and the barriers only say where the free sheet's edges would lie"]}, "run_times": ["starting structure from the learned potential PET-MAD, 2 runs (102 to 120 atoms): 70 to 137 s each on 16 vCPUs (AMD EPYC).", "r²SCAN+rVV10 relaxation in our DFT code, 2 runs (102 to 120 atoms): 4,825 to 5,713 s each on 60 vCPUs (Intel Xeon).", "r²SCAN+rVV10 single point in our DFT code, 2 runs (102 to 120 atoms): 3,744 to 8,979 s each on 60 vCPUs (Intel Xeon).", "r²SCAN+rVV10 single points on the whole and its two parts in our DFT code, 2 runs (102 to 120 atoms): 1,462 to 1,522 s each on 60 vCPUs (AMD EPYC, Intel Xeon)."]}